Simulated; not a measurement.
{"material": "amorphous Ge₃₉As₂₉Te₃₂", "family": "selector and phase-change alloys", "design": {"base": "Ge", "second": "Te", "second_percent": 32, "third": "As", "third_percent": 29, "fourth": null, "fourth_percent": 0}, "nominal_atomic_percent": {"As": 29.0, "Ge": 39.0, "Te": 32.0}, "method": "One cell of this glass, which learned potentials quenched from the melt and DFT then relaxed. One cell's values scatter about the glass's. The melts were cooled under a load, which was chosen to bring six trial glasses near their measured densities. So fast a quench leaves more disorder than a real glass has, and the composition may really crystallise or unmix. VASP then calculated the cells in r²SCAN+rVV10 at one k-point, without spin. A cell counts as relaxed if no force is over 0.15 eV/Å. A learned potential proposes how the ions follow a strain or a field, and directions in which it slides are pinned. That can leave one cell's modulus a fifth too high. The moduli are Voigt's averages, an upper bound. Neighbours are counted within 0.4 Å of the sum of their covalent radii but not across four-membered rings, and their means are over the atoms. The mean bond length averages each kind of bond's median. The formation energy is from the elements' crystals and molecules, whose runs had their own cutoff and k-meshes, with no correction. The electrons' responses are plain r²SCAN's. The spectrum is of independent electrons on a finer mesh, with the empty bands raised by HSE06's shift. Tauc's line is fitted where α is 100,000 to 400,000 per cm. The index is at 1550 nm, from that spectrum alone. The index leaves out the defects' absorption, below the Tauc gap or under 0.25 eV in r²SCAN. A nearly gapless cell's index can be a fifth from the others'.", "check_against_measurements": {"summary": "Against measurements on chalcogenide films and glasses, this method's mean error, and its root-mean-square error in a change, were: density 3% low and 4% (32 cases, and 1 with no value); Young's modulus 14% low and 20% (32 cases); index 7% high and 11% (18 cases); dielectric constant κ 4% high and 24% (8 cases, and 2 with no value); Tauc gap 22% low and 29% (27 cases). Over amorphous materials of all sorts, they were 1% high and 2% for 50 bond lengths, and 1% high and 13% for 53 coordination numbers. Between like materials the Tauc gap did no better than predicting no change. There were too few cases to judge dielectric constant κ. No formation energy or thermal conductivity was compared.", "properties": {"density": {"bar": "met", "least_change_taken_as_resolved": "10%"}, "Young's modulus": {"bar": "missed, with an error in a change of 20%, against a bar of 13% and 44% for predicting no change", "least_change_taken_as_resolved": "22%"}, "refractive index": {"bar": "missed, with an error in a change of 11%, against a bar of 3.5% and 22% for predicting no change", "least_change_taken_as_resolved": "13%"}, "mean bond length": {"bar": "missed, with an error in a change of 2.7% among films, against a bar of 2% and 22% for predicting no change", "least_change_taken_as_resolved": "4%"}, "mean coordination number": {"bar": "missed, with an error in a change of 13% (15% among films), against a bar of 10% and 69% for predicting no change", "least_change_taken_as_resolved": "17%"}}, "failed": {"Tauc gap, between like materials": "an error in a change of 29%, against a bar of 9% and 24% for predicting no change"}}, "atoms_in_the_cell": {"As": 30, "Ge": 40, "Te": 33}, "density_g_per_cm3": 5.311, "youngs_modulus_gpa": 35.794, "mean_coordination": 3.107, "mean_bond_length_angstrom": 2.578, "formation_energy_ev_per_atom": 0.087, "bulk_modulus_gpa": 25.107, "shear_modulus_gpa": 14.177, "failures": [], "structure_from_the_learned_potential": {"cubic_cell_side_angstrom": 14.354, "positions_angstrom": {"As": [[7.885, 8.037, 2.529], [3.192, 6.6, 7.062], [12.52, 1.301, 10.127], [0.18, 13.532, 11.026], [11.496, 0.996, 12.391], [8.706, 3.973, 2.564], [1.987, 2.452, 11.372], [10.686, 5.144, 1.649], [5.041, 5.531, 3.905], [2.814, 3.643, 13.369], [13.601, 3.579, 3.559], [14.253, 1.178, 3.615], [12.626, 0.599, 5.476], [7.703, 2.665, 5.57], [2.989, 11.546, 13.328], [2.484, 13.729, 0.104], [12.896, 10.889, 9.543], [3.98, 4.236, 7.444], [9.223, 0.352, 0.707], [6.781, 2.205, 7.84], [14.332, 9.885, 11.253], [1.313, 9.973, 14.354], [8.149, 9.708, 6.81], [4.79, 0.061, 13.755], [1.298, 4.559, 4.641], [4.392, 7.646, 5.071], [3.01, 4.381, 2.817], [10.391, 0.242, 4.492], [10.713, 1.444, 2.371], [7.503, 13.883, 2.319]], "Ge": [[5.264, 3.399, 12.924], [7.695, 12.4, 7.882], [7.564, 11.389, 13.618], [2.603, 12.082, 8.743], [13.449, 1.705, 13.746], [12.02, 3.646, 9.579], [3.255, 0.101, 8.292], [2.903, 7.959, 14.114], [12.899, 5.089, 11.477], [4.741, 7.458, 8.906], [9.771, 9.512, 8.664], [10.232, 7.179, 2.935], [9.855, 3.924, 6.243], [7.732, 12.262, 11.309], [2.17, 10.345, 2.304], [13.177, 9.933, 4.27], [6.981, 5.742, 2.274], [11.108, 12.419, 3.502], [2.469, 2.914, 6.006], [9.761, 6.136, 13.915], [5.164, 0.607, 6.745], [6.042, 12.731, 0.675], [9.775, 10.756, 0.334], [1.326, 9.375, 7.398], [1.213, 8.428, 9.79], [2.927, 5.941, 12.358], [1.726, 11.63, 11.166], [8.183, 2.603, 0.545], [5.932, 4.402, 5.947], [9.691, 11.801, 9.762], [12.606, 13.148, 12.537], [1.118, 0.635, 12.755], [2.318, 8.21, 3.697], [8.65, 8.373, 0.173], [5.012, 8.425, 1.172], [7.83, 7.507, 5.589], [12.248, 3.063, 5.655], [6.579, 9.181, 8.721], [12.92, 0.696, 1.587], [8.085, 0.354, 8.802]], "Te": [[10.768, 14.223, 8.677], [13.183, 12.601, 0.673], [6.335, 12.918, 5.716], [0.199, 11.798, 7.518], [0.196, 7.959, 5.431], [11.516, 7.165, 12.257], [0.58, 11.837, 3.748], [8.369, 8.295, 10.473], [1.113, 1.328, 7.577], [5.554, 2.1, 1.011], [7.746, 0.516, 11.385], [5.739, 11.63, 9.658], [3.494, 8.992, 10.81], [7.094, 6.005, 7.665], [12.256, 8.713, 2.131], [4.724, 11.115, 2.393], [5.071, 5.589, 10.785], [4.11, 1.082, 10.542], [4.055, 1.463, 4.527], [8.907, 3.929, 12.712], [12.193, 8.521, 8.599], [13.489, 4.273, 13.881], [3.681, 10.416, 6.847], [8.621, 11.542, 2.898], [13.5, 4.418, 7.548], [1.662, 6.486, 1.772], [6.372, 9.052, 13.273], [9.636, 4.392, 8.876], [0.955, 5.837, 10.394], [10.429, 6.551, 5.526], [5.717, 5.755, 0.008], [11.276, 10.89, 5.718], [11.09, 11.084, 12.011]]}}, "structure_relaxed_by_dft": {"cubic_cell_side_angstrom": 14.306, "positions_angstrom": {"As": [[7.909, 7.833, 2.601], [3.024, 6.383, 6.759], [12.262, 1.373, 10.034], [0.081, 13.602, 11.013], [11.267, 1.024, 12.334], [8.712, 3.788, 2.479], [1.891, 2.55, 11.289], [10.685, 4.99, 1.629], [4.947, 5.443, 3.667], [2.66, 3.816, 13.27], [13.563, 3.637, 3.578], [14.224, 1.237, 3.498], [12.624, 0.569, 5.344], [7.628, 2.572, 5.634], [2.919, 11.713, 13.392], [2.324, 13.885, 0.272], [13.006, 10.714, 9.557], [3.979, 4.136, 7.299], [9.167, 0.212, 0.707], [6.585, 2.254, 7.88], [0.342, 9.733, 11.119], [1.369, 9.968, 0.003], [8.221, 9.714, 6.978], [4.699, 14.285, 13.778], [1.359, 4.454, 4.699], [4.209, 7.691, 4.979], [2.984, 4.063, 2.824], [10.366, 0.194, 4.42], [10.644, 1.398, 2.309], [7.462, 13.88, 2.467]], "Ge": [[5.116, 3.518, 12.732], [7.902, 12.43, 7.99], [7.576, 11.491, 13.795], [2.745, 11.756, 8.98], [13.315, 1.798, 13.602], [11.973, 3.782, 9.599], [3.257, 14.222, 8.445], [2.995, 8.164, 13.552], [12.949, 5.283, 11.353], [4.303, 7.648, 8.555], [9.664, 9.453, 8.993], [10.216, 6.975, 3.014], [9.833, 3.804, 6.265], [7.867, 12.159, 11.408], [2.21, 10.209, 2.321], [13.03, 9.787, 4.236], [6.963, 5.537, 2.171], [11.005, 12.246, 3.456], [2.445, 2.698, 6.013], [9.74, 6.044, 13.858], [5.12, 0.496, 6.825], [5.896, 12.681, 0.903], [9.824, 10.75, 0.492], [1.333, 9.324, 7.297], [2.11, 8.714, 9.712], [2.695, 6.028, 12.159], [1.652, 11.797, 11.256], [8.134, 2.463, 0.439], [5.856, 4.367, 5.703], [9.964, 11.805, 9.967], [12.476, 13.152, 12.512], [1.068, 0.738, 12.725], [2.188, 7.989, 3.538], [8.829, 8.304, 0.325], [4.76, 7.987, 1.028], [7.908, 7.594, 5.622], [12.234, 3.009, 5.667], [6.461, 9.138, 8.738], [12.866, 0.766, 1.499], [8.019, 0.487, 8.829]], "Te": [[10.573, 0.696, 8.132], [13.339, 12.654, 0.619], [6.523, 12.899, 5.817], [0.252, 11.735, 7.601], [0.134, 7.814, 5.307], [11.362, 7.186, 12.127], [0.443, 11.674, 3.667], [8.091, 7.877, 10.391], [1.126, 1.181, 7.654], [5.454, 2.153, 0.836], [7.735, 0.487, 11.425], [5.85, 11.664, 9.66], [4.052, 9.416, 11.471], [6.844, 6.033, 7.488], [12.093, 8.595, 2.069], [4.624, 11.202, 2.781], [4.8, 5.895, 10.579], [4.139, 1.394, 10.496], [3.981, 1.207, 4.553], [8.833, 3.856, 12.61], [12.14, 8.411, 8.612], [13.357, 4.374, 13.759], [3.672, 10.047, 6.289], [8.415, 11.502, 3.092], [13.497, 4.332, 7.52], [1.841, 6.175, 1.647], [6.59, 9.079, 13.497], [9.625, 4.586, 8.806], [0.961, 6.083, 10.152], [10.44, 6.472, 5.612], [5.954, 5.839, 14.079], [11.203, 10.792, 5.755], [11.223, 10.871, 12.235]]}}, "run_times": ["melt and quench on a learned NEP in LAMMPS, and an anneal on PET-MAD-S 1.6, 6 runs (97 to 103 atoms): 856 to 1,201 s each on 4 vCPUs (AMD EPYC).", "r²SCAN+rVV10 relaxation in VASP, 6 runs (97 to 103 atoms): 456 to 2,819 s each on 16 vCPUs (AMD EPYC, Intel Xeon).", "r²SCAN response to a field in VASP, 3 runs (97 to 103 atoms): 2,235 to 6,406 s each on 16 vCPUs (AMD EPYC, Intel Xeon).", "r²SCAN+rVV10 elastic constants in VASP, 6 runs (97 to 103 atoms): 969 to 1,915 s each on 16 vCPUs (AMD EPYC, Intel Xeon).", "HSE06 levels in VASP, 4 runs (97 to 103 atoms): 169 to 227 s each on 16 vCPUs (AMD EPYC, Intel Xeon).", "r²SCAN optical spectrum in VASP, 4 runs (97 to 103 atoms): 448 to 706 s each on 16 vCPUs (AMD EPYC, Intel Xeon).", "r²SCAN+rVV10 force constants in VASP, 2 runs (103 atoms): 400 to 671 s each on 16 vCPUs (AMD EPYC, Intel Xeon).", "r²SCAN response to a field in VASP, with no result: 7,959 s on 16 vCPUs (AMD EPYC)."]}